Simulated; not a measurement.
{"formula": "V6WGe", "space_group": "Amm2", "property": "orbital make-up of the electronic states", "method": {"name": "r²SCAN, with Löwdin's projections of the states", "program": "our DFT code", "known_error": "In our tests on 61 crystals, our DFT code and VASP agreed within 0.05 eV on a centre and 1 point on a share nine times in ten, but another choice of orbitals often changes a share by 10 to 60% of itself, and typically moves a centre by 0.1 eV, or by 0.3 for an early metal's d and 0.7 for a metal's p."}, "notes": ["Our DFT code projects the states on free atoms' orbitals, made orthogonal by Löwdin's method, and our own script averages over energy, so counts and shares are approximate.", "A shell's centre is the mean energy of the middle 80% of its filled states, over all its element's atoms, and its marks are the means around their 10% and 90% points. Its count includes its share of the bonds, so a formally empty shell has one too.", "Energies are from the Fermi level, and states are counted down to −17 eV. A shell may have gaps between its marks, so its centre is a mean and needn't be a level. Weight in a distant band can pull a mark far out, and the centre too.", "Densities of states are of both spins, and are converged to about 5%, except beside narrow peaks and in dips. Those at the Fermi level are averaged over about 0.1 eV, so beside a steep edge they take in its tail.", "The rest of the states lies in shells that aren't named, such as most elements' outer s, or in no orbital, as between the atoms. Most metals' empty p shells aren't projected on, so their neighbours' counts and shares take in part of that weight.", "These states are calculated without spin–orbit coupling, which would split W 5d."], "values": {"filled_shells": {"V 3d": {"electrons_per_atom": 4.0, "centre_eV": -1.44, "lower_mark_eV": -3.4, "upper_mark_eV": -0.3}, "W 5d": {"electrons_per_atom": 5.1, "centre_eV": -2.29, "lower_mark_eV": -4.0, "upper_mark_eV": -0.8}, "Ge 4s": {"electrons_per_atom": 1.4, "centre_eV": -9.65, "lower_mark_eV": -10.3, "upper_mark_eV": -5.9}, "Ge 4p": {"electrons_per_atom": 3.3, "centre_eV": -3.73, "lower_mark_eV": -5.6, "upper_mark_eV": -1.3}}, "states_at_the_fermi_level_per_eV_per_atom": 0.97, "mean_states_per_eV_per_atom_in_ranges_from_the_fermi_level": {"−1.5 to 0 eV": 1.42, "−0.3 to 0 eV": 1.41, "0 to 0.3 eV": 0.62, "0 to 1.5 eV": 0.71}, "shares_at_the_fermi_level_percent": {"V 3d": 78, "W 5d": 6, "Ge 4p": 2, "the rest": 14}, "states_at_the_fermi_level_per_eV_per_atom_of_its_element": {"V 3d": 1.01, "W 5d": 0.47, "Ge 4s": 0.031, "Ge 4p": 0.18}}, "structure": {"cell": {"a": 4.26, "b": 6.008, "c": 8.511}, "sites": [["V", "2a", 0, 0, 0], ["V", "2b", 0.5, 0, 0.2553], ["V", "4d", 0, 0.2333, 0.2562], ["V", "4e", 0.5, 0.2471, 0.0058], ["W", "2a", 0, 0, 0.5127], ["Ge", "2b", 0.5, 0, 0.7562]], "relaxed_in": "r²SCAN", "starting_structure": "a calculated one from the Alexandria database"}, "ground_state": {"method": "r²SCAN", "program": "our DFT code", "energy_above_hull_meV_per_atom": 50, "magnetic_order": "none"}, "notes_on_the_results": {"notes": ["Within 1.5 eV of the Fermi level the density of states, per eV and atom and averaged over about 0.1 eV, is highest (1.82) at −0.70 eV. It stays above half of that from −2.08 to +0.03 eV, which reaches beyond those 1.5 eV. Within 1.5 eV of the Fermi level it is lowest (0.42) at +0.35 eV."]}, "run_times": {"this_property": ["Our DFT code, r²SCAN single point with density of states (8 atoms, 392 k-points, 3,136-point k-mesh for the density of states): 32 s on 16 vCPUs (AMD EPYC)."]}}